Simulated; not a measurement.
{"material": "amorphous Al₀.₇Zr₀.₃O₁.₂N₀.₃ on 4H-SiC", "family": "amorphous insulators on GaN and silicon carbide", "design": {"channel": "4H-SiC", "host": "Al", "guest": "Zr", "share": 0.3, "nitrogen": 0.2}, "what": "one periodic stack of amorphous Al₀.₇Zr₀.₃O₁.₂N₀.₃ and 4H-SiC(0001), with two interfaces", "formula": "Al31Zr13C120H24N15O62Si120", "method": "Quenched from the melt with the learned potential PET-MAD, and partly relaxed in r²SCAN with the channel's inner planes held. The barriers use this stack's line-up, HSE06 edges for the channel, and dielectric-dependent PBE0 edges for the vibrating glass. The channel is two mirrored halves, whose backs are capped with hydrogen and face each other across a gap.", "check_against_measurements": {"summary": "Barriers for holes were compared with 18 photoemission values from three groups, mostly of simple oxides on GaN. A change of insulator within one group's values was 0.63 eV off, against 1.03 eV for predicting no change, but among the metal oxides alone it was hardly better than predicting no change. Barriers for electrons failed the same check (1.6 eV off, no better than no change), and oxynitrides, the interface's own dipole and the other properties are unchecked.", "properties": {"barrier for holes": {"bar": "missed, with an error in a change of 0.63 eV, where 0.5 was allowed and predicting no change gives 1.03", "least_change_taken_as_resolved": "0.65 eV"}}, "failed": {"barrier for electrons": "an error in a change of 1.63 eV, against a bar of 0.50 and 1.60 for predicting no change"}}, "known_limit": "Against 12 measured cases on GaN and SiC, ten of this method's conduction edges were within about 0.8 eV, as often high as low. MgO's was about 3 eV too low, and that of an oxide of Al and Ti 1.5 eV too high. So a change in the barrier for electrons between insulators was no better than predicting none.", "caveats": ["By our own rule, a cell is partly crystallised if its cations' strongest Bragg peak is over half a perfect crystal's. Glassy ones have 0.15 to 0.4 of it, and some lie between.", "The hybrid's gaps of these glasses can miss those of real films by about 2 eV either way. Silica's is 9.9 eV against a measured 8.9 (Afanas'ev and Stesmans, 2000), and MgO's barriers on GaN are 2.3 eV for holes and 0.1 for electrons, against a measured 1.2 and 2.8 (Supardan and colleagues, 2019)."], "against_photoemission": "This very pair wasn't compared. In the check's Al₂O₃ on 4H-SiC, the insulator's conduction edge over the channel's valence edge is 0.82 eV below one group's measured value, and the barrier for holes is 0.71 eV above one group's measured value. Nitrogen moves the valence edge, and this design may miss by another amount.", "quench_ps": 13.8, "partly_crystallised": false, "strongest_bragg_peak_of_the_cations": 0.278, "barriers_ev": {"electrons": 0.701, "holes": 1.343}, "r2scan_gap_at_one_k_point_ev": 1.47, "largest_force_left_ev_angstrom": 0.072, "structure_from_learned_potential": {"lattice_angstrom": [[9.228, 5.328, 0.0], [-9.228, 5.328, 0.0], [0.0, 0.0, 45.227]], "sites_fractional": [["Si", 0.998, 0.5022, 0.6062], ["Si", 0.1605, 0.8314, 0.6047], ["Si", 0.9981, 0.0005, 0.6063], ["Si", 0.1724, 0.3435, 0.6102], ["Si", 0.3313, 0.6721, 0.607], ["Si", 0.3325, 0.1656, 0.6057], ["Si", 0.5001, 0.4994, 0.6061], ["Si", 0.6612, 0.8282, 0.6087], ["Si", 0.5044, 0.0046, 0.6072], ["Si", 0.6683, 0.3318, 0.6056], ["Si", 0.8304, 0.6645, 0.6056], ["Si", 0.8356, 0.1698, 0.607], ["C", 0.1649, 0.6671, 0.5917], ["C", 0.3316, 0.9986, 0.5926], ["C", 0.1664, 0.171, 0.5941], ["C", 0.3359, 0.5056, 0.5934], ["C", 0.5001, 0.8351, 0.5932], ["C", 0.4989, 0.3326, 0.592], ["C", 0.6654, 0.6664, 0.5926], ["C", 0.8297, 0.9979, 0.5938], ["C", 0.6685, 0.1674, 0.5913], ["C", 0.8325, 0.5006, 0.5915], ["C", 0.996, 0.833, 0.5915], ["C", 0.0038, 0.337, 0.5935], ["Si", 0.1665, 0.6665, 0.5502], ["Si", 0.3334, 0.9998, 0.5505], ["Si", 0.1665, 0.1682, 0.5512], ["Si", 0.3334, 0.5009, 0.5511], ["Si", 0.5003, 0.8337, 0.551], ["Si", 0.4997, 0.3331, 0.5503], ["Si", 0.6663, 0.6669, 0.5505], ["Si", 0.8319, 0.9992, 0.5512], ["Si", 0.667, 0.1666, 0.5503], ["Si", 0.8333, 0.5, 0.5501], ["Si", 0.999, 0.8331, 0.55], ["Si", 0.0011, 0.334, 0.5512], ["C", 0.1667, 0.5, 0.5365], ["C", 0.3333, 0.8333, 0.5365], ["C", 0.1667, 1.0, 0.5365], ["C", 0.3333, 0.3333, 0.5365], ["C", 0.5, 0.6667, 0.5365], ["C", 0.5, 0.1667, 0.5365], ["C", 0.6667, 0.5, 0.5365], ["C", 0.8333, 0.8333, 0.5365], ["C", 0.6667, 1.0, 0.5365], ["C", 0.8333, 0.3333, 0.5365], ["C", 0.0, 0.6667, 0.5365], ["C", 0.0, 0.1667, 0.5365], ["Si", 0.1667, 0.5, 0.4946], ["Si", 0.3333, 0.8333, 0.4946], ["Si", 0.1667, 1.0, 0.4946], ["Si", 0.3333, 0.3333, 0.4946], ["Si", 0.5, 0.6667, 0.4946], ["Si", 0.5, 0.1667, 0.4946], ["Si", 0.6667, 0.5, 0.4946], ["Si", 0.8333, 0.8333, 0.4946], ["Si", 0.6667, 1.0, 0.4946], ["Si", 0.8333, 0.3333, 0.4946], ["Si", 0.0, 0.6667, 0.4946], ["Si", 0.0, 0.1667, 0.4946], ["C", 0.1667, 0.6667, 0.4806], ["C", 0.3333, 0.0, 0.4806], ["C", 0.1667, 0.1667, 0.4806], ["C", 0.3333, 0.5, 0.4806], ["C", 0.5, 0.8333, 0.4806], ["C", 0.5, 0.3333, 0.4806], ["C", 0.6667, 0.6667, 0.4806], ["C", 0.8333, 0.0, 0.4806], ["C", 0.6667, 0.1667, 0.4806], ["C", 0.8333, 0.5, 0.4806], ["C", 0.0, 0.8333, 0.4806], ["C", 0.0, 0.3333, 0.4806], ["Si", 0.1667, 0.6667, 0.4389], ["Si", 0.3333, 0.0, 0.4389], ["Si", 0.1667, 0.1667, 0.4389], ["Si", 0.3333, 0.5, 0.4389], ["Si", 0.5, 0.8333, 0.4389], ["Si", 0.5, 0.3333, 0.4389], ["Si", 0.6667, 0.6667, 0.4389], ["Si", 0.8333, 0.0, 0.4389], ["Si", 0.6667, 0.1667, 0.4389], ["Si", 0.8333, 0.5, 0.4389], ["Si", 0.0, 0.8333, 0.4389], ["Si", 0.0, 0.3333, 0.4389], ["C", 1.0, 0.5, 0.4251], ["C", 0.1667, 0.8333, 0.4251], ["C", 0.0, 0.0, 0.4251], ["C", 0.1667, 0.3333, 0.4251], ["C", 0.3333, 0.6667, 0.4251], ["C", 0.3333, 0.1667, 0.4251], ["C", 0.5, 0.5, 0.4251], ["C", 0.6667, 0.8333, 0.4251], ["C", 0.5, 1.0, 0.4251], ["C", 0.6667, 0.3333, 0.4251], ["C", 0.8333, 0.6667, 0.4251], ["C", 0.8333, 0.1667, 0.4251], ["Si", 1.0, 0.5, 0.3832], ["Si", 0.1667, 0.8333, 0.3832], ["Si", 0.0, 0.0, 0.3832], ["Si", 0.1667, 0.3333, 0.3832], ["Si", 0.3333, 0.6667, 0.3832], ["Si", 0.3333, 0.1667, 0.3832], ["Si", 0.5, 0.5, 0.3832], ["Si", 0.6667, 0.8333, 0.3832], ["Si", 0.5, 1.0, 0.3832], ["Si", 0.6667, 0.3333, 0.3832], ["Si", 0.8333, 0.6667, 0.3832], ["Si", 0.8333, 0.1667, 0.3832], ["C", 0.1667, 0.6667, 0.3693], ["C", 0.3333, 0.0, 0.3693], ["C", 0.1667, 0.1667, 0.3693], ["C", 0.3333, 0.5, 0.3693], ["C", 0.5, 0.8333, 0.3693], ["C", 0.5, 0.3333, 0.3693], ["C", 0.6667, 0.6667, 0.3693], ["C", 0.8333, 0.0, 0.3693], ["C", 0.6667, 0.1667, 0.3693], ["C", 0.8333, 0.5, 0.3693], ["C", 0.0, 0.8333, 0.3693], ["C", 0.0, 0.3333, 0.3693], ["H", 0.1667, 0.6667, 0.3456], ["H", 0.3333, 0.0, 0.3456], ["H", 0.1667, 0.1667, 0.3456], ["H", 0.3333, 0.5, 0.3456], ["H", 0.5, 0.8333, 0.3456], ["H", 0.5, 0.3333, 0.3456], ["H", 0.6667, 0.6667, 0.3456], ["H", 0.8333, 0.0, 0.3456], ["H", 0.6667, 0.1667, 0.3456], ["H", 0.8333, 0.5, 0.3456], ["H", 0.0, 0.8333, 0.3456], ["H", 0.0, 0.3333, 0.3456], ["Si", 0.0027, 0.5054, 0.0004], ["Si", 0.1643, 0.8363, 0.9991], ["Si", 0.9965, 0.9971, 0.0002], ["Si", 0.1691, 0.3424, 0.0004], ["Si", 0.3405, 0.6752, 0.0007], ["Si", 0.3336, 0.1702, 0.9995], ["Si", 0.4994, 0.5008, 0.0011], ["Si", 0.6678, 0.8439, 0.0001], ["Si", 0.5019, 0.0119, 0.9994], ["Si", 0.6691, 0.3424, 0.0004], ["Si", 0.8269, 0.666, 0.002], ["Si", 0.8422, 0.176, 0.0009], ["C", 0.1711, 0.6727, 0.0131], ["C", 0.3312, 0.003, 0.0137], ["C", 0.1642, 0.169, 0.0119], ["C", 0.3361, 0.5056, 0.0143], ["C", 0.5029, 0.8432, 0.0138], ["C", 0.5002, 0.3363, 0.0147], ["C", 0.6635, 0.6723, 0.0136], ["C", 0.835, 0.0042, 0.0142], ["C", 0.672, 0.1754, 0.0133], ["C", 0.8349, 0.5047, 0.0143], ["C", 0.9971, 0.8333, 0.0143], ["C", 0.0042, 0.3405, 0.015], ["Si", 0.1678, 0.668, 0.0554], ["Si", 0.3329, 0.0003, 0.0554], ["Si", 0.1661, 0.1668, 0.0551], ["Si", 0.3336, 0.5009, 0.056], ["Si", 0.5005, 0.8352, 0.0558], ["Si", 0.4999, 0.3334, 0.056], ["Si", 0.6659, 0.6679, 0.0559], ["Si", 0.8335, 0.0004, 0.056], ["Si", 0.6675, 0.1683, 0.0554], ["Si", 0.8335, 0.5003, 0.056], ["Si", 0.9998, 0.8335, 0.0559], ["Si", 0.0006, 0.3345, 0.0562], ["C", 0.1667, 0.5, 0.0695], ["C", 0.3333, 0.8333, 0.0695], ["C", 0.1667, 1.0, 0.0695], ["C", 0.3333, 0.3333, 0.0695], ["C", 0.5, 0.6667, 0.0695], ["C", 0.5, 0.1667, 0.0695], ["C", 0.6667, 0.5, 0.0695], ["C", 0.8333, 0.8333, 0.0695], ["C", 0.6667, 1.0, 0.0695], ["C", 0.8333, 0.3333, 0.0695], ["C", 0.0, 0.6667, 0.0695], ["C", 0.0, 0.1667, 0.0695], ["Si", 0.1667, 0.5, 0.1113], ["Si", 0.3333, 0.8333, 0.1113], ["Si", 0.1667, 1.0, 0.1113], ["Si", 0.3333, 0.3333, 0.1113], ["Si", 0.5, 0.6667, 0.1113], ["Si", 0.5, 0.1667, 0.1113], ["Si", 0.6667, 0.5, 0.1113], ["Si", 0.8333, 0.8333, 0.1113], ["Si", 0.6667, 1.0, 0.1113], ["Si", 0.8333, 0.3333, 0.1113], ["Si", 0.0, 0.6667, 0.1113], ["Si", 0.0, 0.1667, 0.1113], ["C", 0.1667, 0.6667, 0.1253], ["C", 0.3333, 0.0, 0.1253], ["C", 0.1667, 0.1667, 0.1253], ["C", 0.3333, 0.5, 0.1253], ["C", 0.5, 0.8333, 0.1253], ["C", 0.5, 0.3333, 0.1253], ["C", 0.6667, 0.6667, 0.1253], ["C", 0.8333, 0.0, 0.1253], ["C", 0.6667, 0.1667, 0.1253], ["C", 0.8333, 0.5, 0.1253], ["C", 0.0, 0.8333, 0.1253], ["C", 0.0, 0.3333, 0.1253], ["Si", 0.1667, 0.6667, 0.167], ["Si", 0.3333, 0.0, 0.167], ["Si", 0.1667, 0.1667, 0.167], ["Si", 0.3333, 0.5, 0.167], ["Si", 0.5, 0.8333, 0.167], ["Si", 0.5, 0.3333, 0.167], ["Si", 0.6667, 0.6667, 0.167], ["Si", 0.8333, 0.0, 0.167], ["Si", 0.6667, 0.1667, 0.167], ["Si", 0.8333, 0.5, 0.167], ["Si", 0.0, 0.8333, 0.167], ["Si", 0.0, 0.3333, 0.167], ["C", 1.0, 0.5, 0.1808], ["C", 0.1667, 0.8333, 0.1808], ["C", 0.0, 0.0, 0.1808], ["C", 0.1667, 0.3333, 0.1808], ["C", 0.3333, 0.6667, 0.1808], ["C", 0.3333, 0.1667, 0.1808], ["C", 0.5, 0.5, 0.1808], ["C", 0.6667, 0.8333, 0.1808], ["C", 0.5, 1.0, 0.1808], ["C", 0.6667, 0.3333, 0.1808], ["C", 0.8333, 0.6667, 0.1808], ["C", 0.8333, 0.1667, 0.1808], ["Si", 1.0, 0.5, 0.2227], ["Si", 0.1667, 0.8333, 0.2227], ["Si", 0.0, 0.0, 0.2227], ["Si", 0.1667, 0.3333, 0.2227], ["Si", 0.3333, 0.6667, 0.2227], ["Si", 0.3333, 0.1667, 0.2227], ["Si", 0.5, 0.5, 0.2227], ["Si", 0.6667, 0.8333, 0.2227], ["Si", 0.5, 1.0, 0.2227], ["Si", 0.6667, 0.3333, 0.2227], ["Si", 0.8333, 0.6667, 0.2227], ["Si", 0.8333, 0.1667, 0.2227], ["C", 0.1667, 0.6667, 0.2366], ["C", 0.3333, 0.0, 0.2366], ["C", 0.1667, 0.1667, 0.2366], ["C", 0.3333, 0.5, 0.2366], ["C", 0.5, 0.8333, 0.2366], ["C", 0.5, 0.3333, 0.2366], ["C", 0.6667, 0.6667, 0.2366], ["C", 0.8333, 0.0, 0.2366], ["C", 0.6667, 0.1667, 0.2366], ["C", 0.8333, 0.5, 0.2366], ["C", 0.0, 0.8333, 0.2366], ["C", 0.0, 0.3333, 0.2366], ["H", 0.1667, 0.6667, 0.2603], ["H", 0.3333, 0.0, 0.2603], ["H", 0.1667, 0.1667, 0.2603], ["H", 0.3333, 0.5, 0.2603], ["H", 0.5, 0.8333, 0.2603], ["H", 0.5, 0.3333, 0.2603], ["H", 0.6667, 0.6667, 0.2603], ["H", 0.8333, 0.0, 0.2603], ["H", 0.6667, 0.1667, 0.2603], ["H", 0.8333, 0.5, 0.2603], ["H", 0.0, 0.8333, 0.2603], ["H", 0.0, 0.3333, 0.2603], ["Al", 0.503, 0.8669, 0.9463], ["Zr", 0.4997, 0.3071, 0.8709], ["N", 0.0111, 0.1071, 0.8176], ["N", 0.4635, 0.6301, 0.6921], ["Al", 0.8459, 0.0214, 0.9459], ["Al", 0.269, 0.4682, 0.6798], ["O", 0.9503, 0.81, 0.7609], ["N", 0.297, 0.8599, 0.6864], ["O", 0.9182, 0.3391, 0.9124], ["Al", 0.6257, 0.6422, 0.6717], ["N", 0.1758, 0.7386, 0.8085], ["Al", 0.0388, 0.3943, 0.9411], ["O", 0.0496, 0.1121, 0.7553], ["N", 0.6246, 0.5201, 0.8752], ["O", 0.4561, 0.9333, 0.8482], ["Zr", 0.7411, 0.6292, 0.775], ["O", 0.7366, 0.4675, 0.7448], ["O", 0.3759, 0.6872, 0.9637], ["Al", 0.3835, 0.0398, 0.6661], ["O", 0.6153, 0.7939, 0.8635], ["Al", 0.021, 0.539, 0.7161], ["O", 0.6462, 0.3221, 0.8421], ["O", 0.1783, 0.6222, 0.8603], ["O", 0.4789, 0.1192, 0.7987], ["O", 0.2743, 0.2767, 0.7955], ["N", 0.4589, 0.2018, 0.6932], ["O", 0.9083, 0.5956, 0.8564], ["O", 0.9699, 0.4023, 0.7481], ["O", 0.8451, 0.5193, 0.7983], ["Al", 0.5037, 0.187, 0.9482], ["O", 0.1972, 0.3724, 0.6455], ["O", 0.8235, 0.6564, 0.6431], ["O", 0.9957, 0.5251, 0.6425], ["N", 0.4785, 0.852, 0.7302], ["Al", 0.4475, 0.1351, 0.7615], ["O", 0.8107, 0.6591, 0.9652], ["N", 0.1051, 0.4201, 0.8007], ["O", 0.4964, 0.8648, 0.9092], ["O", 0.5093, 0.4892, 0.643], ["Zr", 0.6567, 0.5248, 0.928], ["O", 0.0021, 0.4992, 0.9651], ["O", 0.34, 0.4981, 0.863], ["Al", 0.9771, 0.7548, 0.878], ["O", 0.4168, 0.2815, 0.7488], ["O", 0.673, 0.8756, 0.9625], ["Al", 0.2644, 0.8063, 0.8459], ["O", 0.7227, 0.004, 0.8076], ["O", 0.155, 0.965, 0.8038], ["Zr", 0.182, 0.3298, 0.8296], ["O", 0.1393, 0.8185, 0.6412], ["Zr", 0.4896, 0.8411, 0.6768], ["Al", 0.8264, 0.4949, 0.6647], ["Al", 0.8119, 0.3875, 0.7673], ["O", 0.9795, 0.6429, 0.6888], ["O", 0.7948, 0.7889, 0.6928], ["Al", 0.1646, 0.529, 0.7642], ["O", 0.1832, 0.3756, 0.9642], ["O", 0.348, 0.1762, 0.9639], ["O", 0.2916, 0.2194, 0.8579], ["O", 0.5473, 0.4958, 0.791], ["Al", 0.573, 0.9275, 0.8758], ["N", 0.7648, 0.7068, 0.8192], ["O", 0.4934, 0.4982, 0.9643], ["Al", 0.9725, 0.7988, 0.9476], ["O", 0.79, 0.0379, 0.7466], ["N", 0.675, 0.3338, 0.6434], ["Zr", 0.266, 0.1615, 0.7149], ["Zr", 0.7942, 0.8884, 0.834], ["O", 0.663, 0.0481, 0.6917], ["O", 0.3403, 0.5349, 0.756], ["O", 0.1527, 0.5384, 0.6915], ["O", 0.6497, 0.4868, 0.6869], ["N", 0.2776, 0.9839, 0.7488], ["Al", 0.7044, 0.1847, 0.6632], ["Al", 0.7423, 0.5364, 0.8377], ["O", 0.8793, 0.1802, 0.9653], ["Zr", 0.9054, 0.1615, 0.7829], ["Al", 0.1419, 0.8266, 0.7736], ["Al", 0.3941, 0.4079, 0.7701], ["O", 0.9393, 0.8958, 0.8652], ["O", 0.6555, 0.3508, 0.9639], ["Al", 0.8863, 0.2006, 0.8886], ["O", 0.8386, 0.1789, 0.6425], ["N", 0.1733, 0.8761, 0.8702], ["Al", 0.1851, 0.4895, 0.8811], ["O", 0.8724, 0.0557, 0.9096], ["O", 0.0515, 0.3144, 0.8663], ["Zr", 0.9835, 0.839, 0.6705], ["O", 0.7981, 0.3545, 0.6935], ["O", 0.2101, 0.4986, 0.919], ["N", 0.506, 0.0244, 0.9618], ["O", 0.6654, 0.7301, 0.7473], ["Al", 0.5161, 0.3368, 0.6608], ["O", 0.9972, 0.9838, 0.6422], ["O", 0.7919, 0.2605, 0.795], ["Al", 0.6426, 0.3441, 0.7135], ["Al", 0.1578, 0.6769, 0.6643], ["Zr", 0.0314, 0.5521, 0.8233], ["Al", 0.5177, 0.6128, 0.8763], ["Al", 0.486, 0.6836, 0.732], ["O", 0.5065, 0.5891, 0.9166], ["Al", 0.3543, 0.5251, 0.9435], ["O", 0.9648, 0.9611, 0.9626], ["O", 0.3502, 0.1673, 0.6427], ["O", 0.6346, 0.7938, 0.6451], ["Zr", 0.1412, 0.0131, 0.8465], ["Zr", 0.8787, 0.9079, 0.732], ["O", 0.0633, 0.9804, 0.7048], ["Al", 0.299, 0.8436, 0.7271], ["O", 0.8919, 0.7108, 0.9139], ["O", 0.5359, 0.2952, 0.9149], ["N", 0.5181, 0.018, 0.6449], ["O", 0.3158, 0.6853, 0.6435], ["Al", 0.1354, 0.0985, 0.7863], ["O", 0.1325, 0.8273, 0.9635], ["O", 0.6219, 0.1895, 0.7435], ["N", 0.1469, 0.6783, 0.7461], ["Al", 0.6369, 0.0349, 0.7297], ["O", 0.2497, 0.3244, 0.7031], ["O", 0.7219, 0.1047, 0.867], ["Zr", 0.6257, 0.1217, 0.823]]}, "structure_after_r2scan": {"lattice_angstrom": [[9.228, 5.328, 0.0], [-9.228, 5.328, 0.0], [0.0, 0.0, 45.227]], "sites_fractional": [["Si", 0.9983, 0.4992, 0.6055], ["Si", 0.1611, 0.8286, 0.6043], ["Si", 0.9981, 0.9973, 0.6059], ["Si", 0.1724, 0.34, 0.6095], ["Si", 0.3314, 0.6686, 0.6063], ["Si", 0.3327, 0.1623, 0.6053], ["Si", 0.5, 0.4959, 0.6056], ["Si", 0.661, 0.8248, 0.6081], ["Si", 0.5048, 0.0012, 0.6067], ["Si", 0.6683, 0.3288, 0.605], ["Si", 0.8304, 0.6613, 0.6051], ["Si", 0.8357, 0.1668, 0.6065], ["C", 0.165, 0.6645, 0.5914], ["C", 0.332, 0.9958, 0.5924], ["C", 0.1665, 0.1678, 0.594], ["C", 0.336, 0.5027, 0.5931], ["C", 0.5, 0.8321, 0.5928], ["C", 0.4987, 0.3296, 0.5917], ["C", 0.6656, 0.6634, 0.5924], ["C", 0.8299, 0.9953, 0.5936], ["C", 0.6686, 0.1646, 0.591], ["C", 0.8326, 0.498, 0.5912], ["C", 0.9963, 0.8303, 0.5914], ["C", 0.0037, 0.3341, 0.5932], ["Si", 0.1664, 0.666, 0.55], ["Si", 0.3333, 0.9992, 0.5505], ["Si", 0.1665, 0.1675, 0.5512], ["Si", 0.3336, 0.5005, 0.5509], ["Si", 0.5004, 0.8333, 0.5508], ["Si", 0.4996, 0.3326, 0.5502], ["Si", 0.6664, 0.6664, 0.5504], ["Si", 0.8319, 0.9987, 0.5511], ["Si", 0.667, 0.1661, 0.5502], ["Si", 0.8332, 0.4995, 0.55], ["Si", 0.9989, 0.8325, 0.55], ["Si", 0.0011, 0.3336, 0.5511], ["C", 0.1667, 0.5, 0.5365], ["C", 0.3333, 0.8333, 0.5365], ["C", 0.1667, 1.0, 0.5365], ["C", 0.3333, 0.3333, 0.5365], ["C", 0.5, 0.6667, 0.5365], ["C", 0.5, 0.1667, 0.5365], ["C", 0.6667, 0.5, 0.5365], ["C", 0.8333, 0.8333, 0.5365], ["C", 0.6667, 1.0, 0.5365], ["C", 0.8333, 0.3333, 0.5365], ["C", 0.0, 0.6667, 0.5365], ["C", 0.0, 0.1667, 0.5365], ["Si", 0.1667, 0.5, 0.4946], ["Si", 0.3333, 0.8333, 0.4946], ["Si", 0.1667, 1.0, 0.4946], ["Si", 0.3333, 0.3333, 0.4946], ["Si", 0.5, 0.6667, 0.4946], ["Si", 0.5, 0.1667, 0.4946], ["Si", 0.6667, 0.5, 0.4946], ["Si", 0.8333, 0.8333, 0.4946], ["Si", 0.6667, 1.0, 0.4946], ["Si", 0.8333, 0.3333, 0.4946], ["Si", 0.0, 0.6667, 0.4946], ["Si", 0.0, 0.1667, 0.4946], ["C", 0.1667, 0.6667, 0.4806], ["C", 0.3333, 0.0, 0.4806], ["C", 0.1667, 0.1667, 0.4806], ["C", 0.3333, 0.5, 0.4806], ["C", 0.5, 0.8333, 0.4806], ["C", 0.5, 0.3333, 0.4806], ["C", 0.6667, 0.6667, 0.4806], ["C", 0.8333, 0.0, 0.4806], ["C", 0.6667, 0.1667, 0.4806], ["C", 0.8333, 0.5, 0.4806], ["C", 0.0, 0.8333, 0.4806], ["C", 0.0, 0.3333, 0.4806], ["Si", 0.1667, 0.6667, 0.4389], ["Si", 0.3333, 0.0, 0.4389], ["Si", 0.1667, 0.1667, 0.4389], ["Si", 0.3333, 0.5, 0.4389], ["Si", 0.5, 0.8333, 0.4389], ["Si", 0.5, 0.3333, 0.4389], ["Si", 0.6667, 0.6667, 0.4389], ["Si", 0.8333, 0.0, 0.4389], ["Si", 0.6667, 0.1667, 0.4389], ["Si", 0.8333, 0.5, 0.4389], ["Si", 0.0, 0.8333, 0.4389], ["Si", 0.0, 0.3333, 0.4389], ["C", 1.0, 0.5, 0.4251], ["C", 0.1667, 0.8333, 0.4251], ["C", 0.0, 0.0, 0.4251], ["C", 0.1667, 0.3333, 0.4251], ["C", 0.3333, 0.6667, 0.4251], ["C", 0.3333, 0.1667, 0.4251], ["C", 0.5, 0.5, 0.4251], ["C", 0.6667, 0.8333, 0.4251], ["C", 0.5, 1.0, 0.4251], ["C", 0.6667, 0.3333, 0.4251], ["C", 0.8333, 0.6667, 0.4251], ["C", 0.8333, 0.1667, 0.4251], ["Si", 1.0, 0.5, 0.3832], ["Si", 0.1667, 0.8333, 0.3832], ["Si", 0.0, 0.0, 0.3832], ["Si", 0.1667, 0.3333, 0.3832], ["Si", 0.3333, 0.6667, 0.3832], ["Si", 0.3333, 0.1667, 0.3832], ["Si", 0.5, 0.5, 0.3832], ["Si", 0.6667, 0.8333, 0.3832], ["Si", 0.5, 1.0, 0.3832], ["Si", 0.6667, 0.3333, 0.3832], ["Si", 0.8333, 0.6667, 0.3832], ["Si", 0.8333, 0.1667, 0.3832], ["C", 0.1667, 0.6667, 0.3693], ["C", 0.3333, 0.0, 0.3693], ["C", 0.1667, 0.1667, 0.3693], ["C", 0.3333, 0.5, 0.3693], ["C", 0.5, 0.8333, 0.3693], ["C", 0.5, 0.3333, 0.3693], ["C", 0.6667, 0.6667, 0.3693], ["C", 0.8333, 0.0, 0.3693], ["C", 0.6667, 0.1667, 0.3693], ["C", 0.8333, 0.5, 0.3693], ["C", 0.0, 0.8333, 0.3693], ["C", 0.0, 0.3333, 0.3693], ["H", 0.1667, 0.6667, 0.3456], ["H", 0.3333, 0.0, 0.3456], ["H", 0.1667, 0.1667, 0.3456], ["H", 0.3333, 0.5, 0.3456], ["H", 0.5, 0.8333, 0.3456], ["H", 0.5, 0.3333, 0.3456], ["H", 0.6667, 0.6667, 0.3456], ["H", 0.8333, 0.0, 0.3456], ["H", 0.6667, 0.1667, 0.3456], ["H", 0.8333, 0.5, 0.3456], ["H", 0.0, 0.8333, 0.3456], ["H", 0.0, 0.3333, 0.3456], ["Si", 0.0014, 0.5012, 0.9996], ["Si", 0.1627, 0.8326, 0.9985], ["Si", 0.996, 0.9934, 0.9997], ["Si", 0.168, 0.338, 0.0001], ["Si", 0.3385, 0.6703, 0.0001], ["Si", 0.3333, 0.1671, 0.999], ["Si", 0.4985, 0.4979, 0.0008], ["Si", 0.6666, 0.8397, 0.0], ["Si", 0.5003, 0.0071, 0.9987], ["Si", 0.6681, 0.339, 0.0003], ["Si", 0.826, 0.6626, 0.0017], ["Si", 0.8415, 0.1725, 0.0003], ["C", 0.1697, 0.6691, 0.0125], ["C", 0.3303, 0.9996, 0.0133], ["C", 0.1639, 0.1657, 0.0116], ["C", 0.3348, 0.5022, 0.0141], ["C", 0.5012, 0.8388, 0.0134], ["C", 0.4995, 0.3338, 0.0146], ["C", 0.663, 0.6693, 0.0136], ["C", 0.8343, 0.0011, 0.0139], ["C", 0.6709, 0.1716, 0.0128], ["C", 0.8344, 0.5016, 0.0141], ["C", 0.9964, 0.8304, 0.0141], ["C", 0.0031, 0.337, 0.0147], ["Si", 0.1676, 0.6674, 0.0551], ["Si", 0.3326, 0.9995, 0.0551], ["Si", 0.1659, 0.166, 0.055], ["Si", 0.3334, 0.5003, 0.0558], ["Si", 0.5, 0.8345, 0.0555], ["Si", 0.4997, 0.333, 0.0558], ["Si", 0.6657, 0.6673, 0.0558], ["Si", 0.8335, 1.0, 0.0558], ["Si", 0.6675, 0.1677, 0.0552], ["Si", 0.8335, 0.4998, 0.0558], ["Si", 0.9996, 0.8329, 0.0558], ["Si", 0.0005, 0.334, 0.0559], ["C", 0.1667, 0.5, 0.0695], ["C", 0.3333, 0.8333, 0.0695], ["C", 0.1667, 1.0, 0.0695], ["C", 0.3333, 0.3333, 0.0695], ["C", 0.5, 0.6667, 0.0695], ["C", 0.5, 0.1667, 0.0695], ["C", 0.6667, 0.5, 0.0695], ["C", 0.8333, 0.8333, 0.0695], ["C", 0.6667, 1.0, 0.0695], ["C", 0.8333, 0.3333, 0.0695], ["C", 0.0, 0.6667, 0.0695], ["C", 0.0, 0.1667, 0.0695], ["Si", 0.1667, 0.5, 0.1113], ["Si", 0.3333, 0.8333, 0.1113], ["Si", 0.1667, 1.0, 0.1113], ["Si", 0.3333, 0.3333, 0.1113], ["Si", 0.5, 0.6667, 0.1113], ["Si", 0.5, 0.1667, 0.1113], ["Si", 0.6667, 0.5, 0.1113], ["Si", 0.8333, 0.8333, 0.1113], ["Si", 0.6667, 1.0, 0.1113], ["Si", 0.8333, 0.3333, 0.1113], ["Si", 0.0, 0.6667, 0.1113], ["Si", 0.0, 0.1667, 0.1113], ["C", 0.1667, 0.6667, 0.1253], ["C", 0.3333, 0.0, 0.1253], ["C", 0.1667, 0.1667, 0.1253], ["C", 0.3333, 0.5, 0.1253], ["C", 0.5, 0.8333, 0.1253], ["C", 0.5, 0.3333, 0.1253], ["C", 0.6667, 0.6667, 0.1253], ["C", 0.8333, 0.0, 0.1253], ["C", 0.6667, 0.1667, 0.1253], ["C", 0.8333, 0.5, 0.1253], ["C", 0.0, 0.8333, 0.1253], ["C", 0.0, 0.3333, 0.1253], ["Si", 0.1667, 0.6667, 0.167], ["Si", 0.3333, 0.0, 0.167], ["Si", 0.1667, 0.1667, 0.167], ["Si", 0.3333, 0.5, 0.167], ["Si", 0.5, 0.8333, 0.167], ["Si", 0.5, 0.3333, 0.167], ["Si", 0.6667, 0.6667, 0.167], ["Si", 0.8333, 0.0, 0.167], ["Si", 0.6667, 0.1667, 0.167], ["Si", 0.8333, 0.5, 0.167], ["Si", 0.0, 0.8333, 0.167], ["Si", 0.0, 0.3333, 0.167], ["C", 1.0, 0.5, 0.1808], ["C", 0.1667, 0.8333, 0.1808], ["C", 0.0, 0.0, 0.1808], ["C", 0.1667, 0.3333, 0.1808], ["C", 0.3333, 0.6667, 0.1808], ["C", 0.3333, 0.1667, 0.1808], ["C", 0.5, 0.5, 0.1808], ["C", 0.6667, 0.8333, 0.1808], ["C", 0.5, 1.0, 0.1808], ["C", 0.6667, 0.3333, 0.1808], ["C", 0.8333, 0.6667, 0.1808], ["C", 0.8333, 0.1667, 0.1808], ["Si", 1.0, 0.5, 0.2227], ["Si", 0.1667, 0.8333, 0.2227], ["Si", 0.0, 0.0, 0.2227], ["Si", 0.1667, 0.3333, 0.2227], ["Si", 0.3333, 0.6667, 0.2227], ["Si", 0.3333, 0.1667, 0.2227], ["Si", 0.5, 0.5, 0.2227], ["Si", 0.6667, 0.8333, 0.2227], ["Si", 0.5, 1.0, 0.2227], ["Si", 0.6667, 0.3333, 0.2227], ["Si", 0.8333, 0.6667, 0.2227], ["Si", 0.8333, 0.1667, 0.2227], ["C", 0.1667, 0.6667, 0.2366], ["C", 0.3333, 0.0, 0.2366], ["C", 0.1667, 0.1667, 0.2366], ["C", 0.3333, 0.5, 0.2366], ["C", 0.5, 0.8333, 0.2366], ["C", 0.5, 0.3333, 0.2366], ["C", 0.6667, 0.6667, 0.2366], ["C", 0.8333, 0.0, 0.2366], ["C", 0.6667, 0.1667, 0.2366], ["C", 0.8333, 0.5, 0.2366], ["C", 0.0, 0.8333, 0.2366], ["C", 0.0, 0.3333, 0.2366], ["H", 0.1667, 0.6667, 0.2603], ["H", 0.3333, 0.0, 0.2603], ["H", 0.1667, 0.1667, 0.2603], ["H", 0.3333, 0.5, 0.2603], ["H", 0.5, 0.8333, 0.2603], ["H", 0.5, 0.3333, 0.2603], ["H", 0.6667, 0.6667, 0.2603], ["H", 0.8333, 0.0, 0.2603], ["H", 0.6667, 0.1667, 0.2603], ["H", 0.8333, 0.5, 0.2603], ["H", 0.0, 0.8333, 0.2603], ["H", 0.0, 0.3333, 0.2603], ["Al", 0.5007, 0.8584, 0.9458], ["Zr", 0.5024, 0.288, 0.8698], ["N", 0.0138, 0.0894, 0.8173], ["N", 0.4624, 0.6201, 0.6913], ["Al", 0.8434, 0.0133, 0.946], ["Al", 0.269, 0.4589, 0.6794], ["O", 0.9531, 0.7928, 0.7597], ["N", 0.2984, 0.852, 0.6859], ["O", 0.9147, 0.323, 0.9117], ["Al", 0.6257, 0.6342, 0.6713], ["N", 0.1693, 0.714, 0.8071], ["Al", 0.0331, 0.3805, 0.9411], ["O", 0.0524, 0.0947, 0.7554], ["N", 0.6175, 0.5009, 0.8708], ["O", 0.4518, 0.9113, 0.8469], ["Zr", 0.7442, 0.6157, 0.774], ["O", 0.7365, 0.4549, 0.7438], ["O", 0.3737, 0.6792, 0.963], ["Al", 0.3837, 0.0317, 0.6657], ["O", 0.6062, 0.7706, 0.8623], ["Al", 0.0286, 0.5353, 0.7163], ["O", 0.6488, 0.2995, 0.8415], ["O", 0.1712, 0.6005, 0.8592], ["O", 0.4812, 0.1027, 0.7978], ["O", 0.275, 0.263, 0.795], ["N", 0.4598, 0.1939, 0.6927], ["O", 0.902, 0.5762, 0.8553], ["O", 0.9703, 0.3958, 0.7471], ["O", 0.8372, 0.4957, 0.7978], ["Al", 0.5029, 0.1798, 0.9479], ["O", 0.1986, 0.3683, 0.6447], ["O", 0.8235, 0.6507, 0.6427], ["O", 0.9961, 0.5214, 0.6418], ["N", 0.4838, 0.8425, 0.7292], ["Al", 0.4501, 0.1239, 0.7612], ["O", 0.8083, 0.6534, 0.965], ["N", 0.1015, 0.3982, 0.7997], ["O", 0.4945, 0.8492, 0.9088], ["O", 0.5111, 0.4835, 0.6424], ["Zr", 0.6518, 0.51, 0.929], ["O", 0.9996, 0.4909, 0.9642], ["O", 0.3297, 0.477, 0.862], ["Al", 0.9715, 0.7335, 0.8774], ["O", 0.4207, 0.2718, 0.7486], ["O", 0.671, 0.869, 0.9624], ["Al", 0.2597, 0.7845, 0.8448], ["O", 0.7258, 0.9858, 0.8067], ["O", 0.1592, 0.9485, 0.8036], ["Zr", 0.1793, 0.3102, 0.8294], ["O", 0.1401, 0.8142, 0.6409], ["Zr", 0.4928, 0.8348, 0.6761], ["Al", 0.8275, 0.4872, 0.6642], ["Al", 0.8039, 0.3635, 0.7655], ["O", 0.9799, 0.6334, 0.6886], ["O", 0.7944, 0.7821, 0.6919], ["Al", 0.1666, 0.5175, 0.7646], ["O", 0.1813, 0.3672, 0.9639], ["O", 0.3488, 0.1722, 0.9635], ["O", 0.2953, 0.2002, 0.856], ["O", 0.5527, 0.4805, 0.7917], ["Al", 0.5672, 0.9058, 0.8749], ["N", 0.7736, 0.6976, 0.8174], ["O", 0.4921, 0.4938, 0.964], ["Al", 0.9686, 0.789, 0.9468], ["O", 0.7956, 0.0278, 0.7454], ["N", 0.6751, 0.3289, 0.6426], ["Zr", 0.2679, 0.1525, 0.715], ["Zr", 0.7914, 0.8702, 0.8342], ["O", 0.6642, 0.0411, 0.6911], ["O", 0.344, 0.5227, 0.756], ["O", 0.153, 0.5296, 0.6905], ["O", 0.6498, 0.4793, 0.6864], ["N", 0.2796, 0.9736, 0.7483], ["Al", 0.7047, 0.1793, 0.663], ["Al", 0.7387, 0.5194, 0.8354], ["O", 0.8801, 0.1752, 0.9646], ["Zr", 0.9086, 0.1447, 0.7828], ["Al", 0.1434, 0.8111, 0.7729], ["Al", 0.3987, 0.3968, 0.7708], ["O", 0.9357, 0.8762, 0.8653], ["O", 0.6539, 0.3456, 0.9636], ["Al", 0.8811, 0.1822, 0.8881], ["O", 0.8379, 0.1744, 0.6419], ["N", 0.1673, 0.8527, 0.869], ["Al", 0.1753, 0.4685, 0.8806], ["O", 0.868, 0.0395, 0.9095], ["O", 0.0426, 0.2938, 0.8654], ["Zr", 0.9841, 0.8324, 0.6693], ["O", 0.7929, 0.3412, 0.692], ["O", 0.2046, 0.4841, 0.9183], ["N", 0.5043, 0.0169, 0.9609], ["O", 0.6674, 0.7152, 0.7463], ["Al", 0.5159, 0.3298, 0.6602], ["O", 0.9963, 0.978, 0.6418], ["O", 0.7903, 0.2403, 0.7936], ["Al", 0.6422, 0.3363, 0.7124], ["Al", 0.159, 0.6701, 0.6639], ["Zr", 0.0236, 0.5296, 0.8226], ["Al", 0.509, 0.5891, 0.8748], ["Al", 0.4876, 0.6718, 0.7315], ["O", 0.499, 0.5659, 0.915], ["Al", 0.3506, 0.5154, 0.9428], ["O", 0.9633, 0.9546, 0.9622], ["O", 0.3522, 0.1616, 0.6422], ["O", 0.6334, 0.7879, 0.6444], ["Zr", 0.1378, 0.9931, 0.8461], ["Zr", 0.8818, 0.8948, 0.7315], ["O", 0.0653, 0.9704, 0.7041], ["Al", 0.3045, 0.8351, 0.7267], ["O", 0.8867, 0.6936, 0.9136], ["O", 0.5386, 0.2878, 0.9147], ["N", 0.5196, 0.0126, 0.6445], ["O", 0.3159, 0.6815, 0.6427], ["Al", 0.1409, 0.083, 0.7862], ["O", 0.1298, 0.8214, 0.9629], ["O", 0.627, 0.1803, 0.7433], ["N", 0.1549, 0.6692, 0.7455], ["Al", 0.6421, 0.0253, 0.7292], ["O", 0.2498, 0.3129, 0.702], ["O", 0.7187, 0.0816, 0.8662], ["Zr", 0.6263, 0.1033, 0.8222]]}, "definitions": "The barrier for holes is the channel's valence edge less the insulator's, and that for electrons is the insulator's conduction edge less the channel's. By our own rule, the glass's valence edge passes over one filled level for every 20 anions, which in oxides usually puts it 0.2 to 0.7 eV under the highest, and with nitrogen can put it further. Its conduction edge passes over up to as many empty levels that are spread over fewer than ten atoms.", "run_times": ["r²SCAN and HSE06 on the channel's crystal (8 atoms): 8 s on 16 vCPUs (Intel Xeon).", "melt, quench and vibrations of the glass with PET-MAD, 6 runs (115 atoms): 2,243 to 3,361 s each on 4 vCPUs (AMD EPYC).", "r²SCAN relaxation of the glass in the DFT code, 6 runs (115 atoms): 124 to 427 s each on 16 vCPUs (AMD EPYC).", "levels of the glass in the DFT code, once with HSE06 and twice with dielectric-dependent PBE0, 6 runs (115 atoms): 169 to 324 s each on 16 vCPUs (AMD EPYC, Intel Xeon).", "melt and quench of the insulator on the channel with PET-MAD, 10 runs (289 atoms): 1,290 to 4,561 s each on 16 vCPUs (AMD EPYC).", "r²SCAN relaxation of the stack in the DFT code, 10 runs (385 atoms): 181 to 527 s each on 16 vCPUs (AMD EPYC, Intel Xeon)."]}